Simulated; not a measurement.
{"formula": "La3Sn2O", "space_group": "Pnma", "property": "Mössbauer parameters", "of": {"nucleus": "119Sn"}, "method": {"name": "r²SCAN", "program": "dft", "known_error": "In our tests its isomer shifts missed 27 measured ones by 0.12 mm/s on average, and its splittings were typically a quarter off, and too large for tin(II)."}, "notes": ["The parameters are for atoms at rest. Velocities are for the γ ray of 23.87 keV. The splitting has the sign of eQVzz, for the excited level's tabulated quadrupole moment Q of −132 mb (Stone, IAEA, INDC(NDS)-0833, 2021). A site's number counts its element's sites in the structure's order.", "The isomer shift is against CaSnO₃ or SnO₂, from the density at the nucleus by a straight line that is fitted to the measured shifts of 27 sites. How well it ranks similar crystals hasn't been tested.", "Spin–orbit coupling is left out, which can move the gradients at and beside Sn. In our tests it moved some heavy elements' by next to nothing, and Bi's in Bi₂Se₃ by over half."], "structure": {"cell": {"a": 9.415, "b": 4.304, "c": 18.276}, "sites": [["La", "4c", 0.0234, 0.25, 0.1083], ["La", "4c", 0.1385, 0.25, 0.5786], ["La", "4c", 0.3237, 0.25, 0.767], ["Sn", "4c", 0.2482, 0.25, 0.9546], ["Sn", "4c", 0.4172, 0.25, 0.2167], ["O", "4c", 0.3655, 0.25, 0.6351]], "relaxed_in": "r²SCAN", "starting_structure": "a calculated one from the Alexandria database"}, "values": {"sites": {"Sn1": {"isomer_shift_mm_per_s": 2.07, "quadrupole_splitting_mm_per_s": -2.23, "Vzz_1e21_V_per_m2": 26.8, "asymmetry": 0.14, "Vzz_axis": "along b"}, "Sn2": {"isomer_shift_mm_per_s": 1.97, "quadrupole_splitting_mm_per_s": 0.2, "Vzz_1e21_V_per_m2": -2.47, "asymmetry": 0.03, "Vzz_axis": "towards a neighbouring La"}}, "mean_isomer_shift_mm_per_s": 2.02}, "ground_state": {"method": "r²SCAN", "program": "dft", "energy_above_hull_meV_per_atom": 74, "magnetic_order": "none"}, "notes_on_the_results": {"notes": ["At Sn2, a coarser mesh of k-points changes the quadrupole splitting by 0.03 mm/s.", "By Löwdin's projections, Sn1's valence shell holds 1.51 s and 3.21 p electrons, of which the p orbital along the axis of Vzz holds 0.85 electrons, and the two across it 1.18 each on average; Sn2's valence shell holds 1.40 s and 3.21 p electrons, of which the p orbital along the axis of Vzz holds 1.10 electrons, and the two across it 1.05 each on average. These counts move charge from anions to cations, so they compare only between sites with like neighbours, and to about 0.03 electron. In our tests such counts followed large changes of a gradient, but not always those of about 10%. In a few test crystals an s electron was worth about +3.6 mm/s of shift, and a p electron −0.4."]}, "run_times": {"this_property": ["r²SCAN single point with electric field gradients, 2 runs (24 atoms): 24 s (128 k-points) and 42 s (288 k-points) on 16 vCPUs (AMD EPYC).", "r²SCAN single point (24 atoms, 128 k-points): 47 s on 16 vCPUs (AMD EPYC).", "Together these used 30 vCPU-minutes."]}}